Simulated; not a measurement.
{"formula": "RbLaMgSe3", "space_group": "Cmcm", "property": "Bader charges", "method": {"name": "r²SCAN+rVV10, with Bader's analysis of the density", "program": "our DFT code", "known_error": "In our tests on over 100 crystals, our DFT code's and VASP's mean charges of an element differed by 0.01 e in the median, and by about 0.3 e at most, in perchlorates, where our DFT code's match a calculation with all the electrons."}, "notes": ["Sites are numbered by element in the order of the structure's list, and are given only where an element's atoms differ by 0.05 e or more.", "A Bader charge is not an oxidation state: in a salt it's usually smaller, and in an alloy it also counts how the atoms share the space.", "Our own script averages the atoms' charges, and gives any maximum of the density on a bond between two like atoms of a non-metal or metalloid to those atoms.", "The remaining notes are on the crystal's structure and ground state.", "The gap in r²SCAN+rVV10 is typically 20 to 30% too narrow, by our tests."], "structure": {"cell": {"a": 4.402, "b": 14.842, "c": 11.677}, "sites": [["Rb", "4c", 0, 0.2566, 0.25], ["La", "4a", 0, 0, 0], ["Mg", "4c", 0, 0.5372, 0.25], ["Se", "4c", 0, 0.9393, 0.25], ["Se", "8f", 0, 0.3724, 0.5665]], "relaxed_in": "r²SCAN+rVV10", "starting_structure": "a calculated one from the Alexandria database"}, "values": {"mean_charges_e": {"Rb": 0.82, "La": 1.85, "Mg": 1.63, "Se": -1.43}, "charges_of_unlike_sites_e": {"Se1": -1.5, "Se2": -1.4}, "mean_basin_volumes_Å3": {"Rb": 29.7, "La": 22.1, "Mg": 6.6, "Se": 44.1}}, "ground_state": {"method": "r²SCAN+rVV10", "program": "our DFT code", "energy_above_hull_meV_per_atom": 49, "magnetic_order": "none"}, "run_times": {"this_property": ["Our DFT code, r²SCAN+rVV10 single point with Bader charges (12 atoms, 120 k-points): 62 s on 4 vCPUs (Intel Xeon)."]}}